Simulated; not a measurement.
{"formula": "Ca2CoSbO6", "space_group": "P2_1/m", "property": "relaxed structure and formation energy", "method": {"name": "r²SCAN+U (U = 2.3 eV on Co)", "program": "dft", "known_error": "On oxides and halides with a U in our tests, it missed measured formation enthalpies by 0.03 eV per atom and volumes by 1% on average. Its competing phases and elements may have used any of our builds. Put on one zero, their energies agreed within 0.13 meV per atom in nine of ten, but about one magnetic run in fifty ended in another state."}, "notes": ["A learned potential took the relaxation's first steps, and DFT finished it. No distortion of lower symmetry was looked for, except any that an order of spins or orbitals brings, so the crystal may be unstable against one.", "The values with spin–orbit coupling rest on a further run, with no atom moved and the spins started along c. All the others leave it out.", "The hull is built from a list of measured and predicted phases of these elements, in the same method. Most of those were relaxed by a learned potential and then loosely by DFT, which in a few left the potential's cell as it was.", "The energies of the metals with a U, and of O₂, F₂ and Cl₂, each have a shift that is fitted to measured formation enthalpies.", "A label such as Ca1 counts that element's sites, in the structure's order.", "The formation energy is relative to fcc Ca, Co's fitted energy, rhombohedral Sb and O₂'s fitted energy.", "Our list of phases has no other structure of this formula, so none was compared.", "Its gap is called direct or indirect in the zone of the magnetic cell, which is twice as large as the crystal's primitive cell and folds its bands.", "In our tests on oxides, the gap in r²SCAN with a U missed measured ones by 0.5 eV on average, and was about as often too wide as too narrow.", "r²SCAN+U can choose the wrong magnetic order, or give one to a crystal that really has none."], "caution": "Some of these results are doubtful; see the notes after them.", "structure": {"cell": {"a": 5.445, "b": 7.593, "c": 5.613, "beta": 90.16}, "sites": [["Ca", "2e", 0.0172, 0.25, 0.4349], ["Ca", "2e", 0.4907, 0.25, 0.9552], ["Co", "2a", 0, 0, 0], ["Sb", "2d", 0.5, 0, 0.5], ["O", "2e", 0.6033, 0.25, 0.5335], ["O", "2e", 0.9258, 0.25, 0.0198], ["O", "4f", 0.2084, 0.046, 0.6957], ["O", "4f", 0.3072, 0.049, 0.2098]], "relaxed_in": "r²SCAN+U (U = 2.3 eV on Co)", "before_relaxation": {"source": "a calculated one from the Alexandria database", "space_group": "P2_1/m", "cell": {"a": 5.504, "b": 7.687, "c": 5.682, "beta": 90.13}, "sites": [["Ca", "2e", 0.018, 0.25, 0.433], ["Ca", "2e", 0.4915, 0.25, 0.9546], ["Co", "2a", 0, 0, 0], ["Sb", "2d", 0.5, 0, 0.5], ["O", "2e", 0.6075, 0.25, 0.5365], ["O", "2e", 0.9222, 0.25, 0.0226], ["O", "4f", 0.2067, 0.048, 0.6946], ["O", "4f", 0.3086, 0.0506, 0.2082]]}}, "values": {"formation_energy_eV_per_atom": -2.296, "energy_above_hull_meV_per_atom": 41, "band_gap_eV": 1.86, "gap_is_direct": false, "least_direct_gap_eV": 1.88, "density_g_per_cm3": 5.11, "volume_Å3_per_atom": 11.6, "magnetic_order": "antiferromagnetic", "kind_of_order_is_decided_in_this_method": false, "net_moment_μB_per_formula_unit": 0.0, "formation_energy_with_spin_orbit_eV_per_atom": -2.292, "band_gap_with_spin_orbit_eV": 1.86, "dimensions_of_bonding": 3, "is_polar": false, "nearest_neighbours_Å": {"Co–O": 1.94, "Sb–O": 1.96, "Ca–O": 2.32}, "neighbours": {"Ca1": "8 O at 2.32 to 2.66 Å [2 more O at 3.24 to 3.32 Å]", "Ca2": "8 O at 2.32 to 2.69 Å [1 more O at 3.10 Å]", "Co": "6 O (2 at 1.94 and 4 at 2.08 Å) [CoO₆ octahedron]", "Sb": "6 O (2 at 1.96, 2 at 1.97 and 2 at 1.99 Å) [SbO₆ octahedron]", "O1": "2 Sb at 1.99 Å (145° apart) and 2 Ca at 2.32 and 2.45 Å", "O2": "2 Co at 1.94 Å (155° apart) and 2 Ca at 2.38 and 2.40 Å", "O3 and O4": "1 Sb at 1.96 to 1.97 Å, 1 Co at 2.08 Å and 3 Ca at 2.32 to 2.69 Å"}, "shortest_distances_of_other_pairs_Å": {"Ca–Co": 3.09, "Ca–Sb": 3.18, "Ca–Ca": 3.73, "Co–Co": 3.8, "Sb–Sb": 3.8, "Co–Sb": 3.9}, "lowest_mixture_of_other_formulas": [{"formula": "Ca2Sb2O7", "space_group": "Imma", "share_of_atoms": 0.55, "formation_energy_eV_per_atom": -2.454, "structure_is_from": "the Materials Project"}, {"formula": "CaCo2O4", "space_group": "Pmmn", "share_of_atoms": 0.35, "formation_energy_eV_per_atom": -1.879, "structure_is_from": "the Materials Project"}, {"formula": "CaO", "space_group": "Fm-3m", "share_of_atoms": 0.1, "formation_energy_eV_per_atom": -3.293, "structure_is_from": "the Materials Project"}], "energy_above_that_mixture_meV_per_atom": 41}, "notes_on_the_results": {"notes": ["Through its 8 O, Ca1 shares faces with 2 Co, edges with 4 Ca and 4 Sb, and corners with 6 Ca and 2 Co. Through its 8 O, Ca2 shares faces with 2 Sb, edges with 4 Ca and 4 Co, and corners with 6 Ca and 2 Sb. Through its 6 O, Co shares faces with 2 Ca, edges with 4 Ca, and corners with 2 Ca, 2 Co (Co–O–Co 155°) and 4 Sb. Through its 6 O, Sb shares faces with 2 Ca, edges with 4 Ca, and corners with 2 Ca, 4 Co and 2 Sb (Sb–O–Sb 145°).", "Occupations of the d shells' natural orbitals, out of 1 for each spin, with U = 2.3 eV on Co: Co, majority 1.00 × 3, 0.99, 0.98 and minority 1.00, 0.41, 0.19, 0.16 × 2.", "The electrons with a U may settle in several states, and this is the lowest that a search found in this cell."]}, "run_times": {"relaxation_and_ground_state": ["The learned potential PET-OMat, first guess at the structure, which DFT may not use (20 atoms): 14 s on 4 vCPUs (AMD EPYC).", "r²SCAN+U single point, 4 runs (20 atoms): from 12 s (90 k-points, light settings) to 26 s (36 k-points, spin-polarised) on 4 vCPUs (AMD EPYC), summing to 82 s.", "r²SCAN+U single point, 21 runs (spin-polarised): from 11 s (20 atoms, 100 k-points, light settings) to 41 s (40 atoms, 50 k-points, light settings) on 16 vCPUs, summing to 7.4 min.", "r²SCAN+U search for the lowest filling of the orbitals, 2 runs (spin-polarised, light settings): 29 s (40 atoms, 8 k-points) and 49 s (20 atoms, 12 k-points) on 4 vCPUs (AMD EPYC).", "r²SCAN+U relaxation, 2 runs (spin-polarised, 5 steps): 24 s (20 atoms, 90 k-points) and 25 s (40 atoms, 3×3×3 k-mesh) on 16 vCPUs (AMD EPYC).", "r²SCAN+U single point with band energies, 7 runs (40 atoms, spin-polarised): from 27 s (3×3×3 k-mesh, bands at 13 k-points) to 80 s (90 k-points, bands at 75 k-points) on 16 vCPUs (AMD EPYC), summing to 5.8 min.", "r²SCAN+U+SOC single point with band energies (40 atoms, 3×3×3 k-mesh, bands at 13 k-points): 56 s on 16 vCPUs (AMD EPYC).", "Together these used 4.2 vCPU-hours."]}}